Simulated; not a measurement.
{"formula": "Gd2MgTl", "space_group": "Fm-3m", "property": "Mössbauer parameters", "of": {"nucleus": "155Gd"}, "method": {"name": "r²SCAN", "program": "dft", "known_error": "In our tests its isomer shifts missed 17 measured ones by 0.02 mm/s on average, of a range of 0.7."}, "notes": ["The parameters are for atoms at rest. Velocities are for the γ ray of 86.5 keV. The coupling is eQVzz, for the ground level's tabulated quadrupole moment Q of +1270 mb (Stone, IAEA, INDC(NDS)-0833, 2021).", "The isomer shift is against a source in SmPd₃, from the density at the nucleus by a straight line that is fitted to the measured shifts of 17 sites. Thirteen of those sites are in closely related silicides, and none is in an oxide. In our tests on three metals, Vzz was 0.4 to 1.6 times the measured one.", "Spin–orbit coupling is left out, which can move the gradients at and beside Gd and Tl. In our tests it moved some heavy elements' by next to nothing, and Bi's in Bi₂Se₃ by over half.", "The gradients are those of the magnetic state, whose order, uneven filling of the orbitals or slight distortion can give a site a gradient or an asymmetry that the structure's symmetry forbids.", "The remaining notes are on the crystal's structure and ground state.", "r²SCAN can choose the wrong magnetic order in a metal."], "caution": "The crystal's structure or ground state is in some doubt; see the notes after the results.", "structure": {"cell": {"a": 7.607}, "sites": [["Gd", "8c", 0.25, 0.25, 0.25], ["Mg", "4a", 0, 0, 0], ["Tl", "4b", 0.5, 0.5, 0.5]], "relaxed_in": "r²SCAN", "starting_structure": "a calculated one from the Materials Project"}, "values": {"sites": {"Gd": {"isomer_shift_mm_per_s": 0.39, "quadrupole_coupling_mm_per_s": -1.15, "Vzz_1e21_V_per_m2": -2.61, "asymmetry": 0.0, "Vzz_axis": "along ⟨111⟩ (along its bonds to Mg and Tl)"}}}, "ground_state": {"method": "r²SCAN", "program": "dft", "energy_above_hull_meV_per_atom": 11, "magnetic_order": "antiferromagnetic"}, "notes_on_the_results": {"notes": ["No hyperfine field is given, since in our tests at Eu and Gd its contact part was 3 to 8 times the whole measured field.", "The structure's symmetry would allow no gradient at Gd, but the magnetic order, or a distortion too slight to be shown, breaks that symmetry.", "The remaining notes are on the crystal's structure and ground state.", "The crystal's relaxation began in space group I4/mmm with 4 atoms in the primitive cell, and ended within 0.03 Å of the higher symmetry of space group Fm-3m.", "In its magnetic order, a distortion strains the crystal by up to 1.0% and shifts atoms by up to 0.01 Å, which is averaged out in the structure that is given."]}, "run_times": {"this_property": ["r²SCAN single point with electric field gradients, 2 runs (8 atoms, spin-polarised): 27 s (864 k-points) and 49 s (1,800 k-points) on 16 vCPUs (AMD EPYC)."]}}